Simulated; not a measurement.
{"formula": "Rb3PaU2O9", "space_group": "P-3m1", "property": "magnetic ground state among collinear orders", "method": {"name": "r²SCAN", "program": "dft", "known_error": "On compounds of Ce, Yb and the actinides in our tests, it told rightly whether a magnet has a net moment or is an antiferromagnet in 29 of 41, and gave moments to 30 of 43 that have no magnetic order. Its competing phases and elements may have used any of our builds. Put on one zero, their energies agreed within 0.13 meV per atom in nine of ten, but about one magnetic run in fifty ended in another state."}, "notes": ["The moments are spins alone, and a site's is that within a sphere whose radius is about 0.4 of its atom's shortest bond.", "The values with spin–orbit coupling rest on a further run, with no atom moved and the spins started along c. All the others leave it out. A small change in an actinide's spin doesn't show that the coupling matters little.", "Few compounds of Pa have been made, so a missing competing phase is likelier than usual.", "A partly filled 5f shell has several states in r²SCAN, and a calculation can end in one that is up to 0.1 eV per atom above the lowest, with another gap and another ranking of the magnetic orders.", "The moments on uranium are the spins alone, without the orbital moment, which opposes the spin and is usually as large or larger. The real moments on uranium, and their order, may be quite different, or they may vanish.", "r²SCAN puts the filled 5f levels of uranium too high and the empty ones too low, so the real gap may be much wider than r²SCAN's, as it was by 1.5 to 2 eV in our tests of three dioxides.", "With spin–orbit coupling a gap in r²SCAN is usually too narrow, so it needn't be nearer the real one than the gap without."], "caution": "Some of these results are doubtful; see the notes after them.", "structure": {"cell": {"a": 6.149, "c": 7.532}, "sites": [["Rb", "1a", 0, 0, 0], ["Rb", "2d", "1/3", "2/3", 0.3323], ["Pa", "1b", 0, 0, 0.5], ["U", "2d", "1/3", "2/3", 0.8346], ["O", "3e", 0.5, 0, 0], ["O", "6i", 0.1676, 0.8324, 0.668]], "relaxed_in": "r²SCAN", "starting_structure": "a calculated one from the Alexandria database"}, "values": {"magnetic_order": "antiferromagnetic", "kind_of_order_is_decided_in_this_method": true, "net_moment_μB_per_formula_unit": 0.0, "site_moments_μB": {"U": [0.92, -0.92]}, "with_spin_orbit": {"sizes_of_spin_moments_μB": {"U": 0.86}}, "without_it_on_the_same_k_points": {"sizes_of_spin_moments_μB": {"U": 0.92}}, "list_of_orders": [{"order": "the ground state's order (spins opposed in all of the U–U pairs at 4.34 Å, none at 6.15 Å and all at 6.17 Å)", "energy_meV_per_magnetic_atom": -7.7}, {"order": "spins opposed in all of the U–U pairs at 4.34 Å, none at 6.15 Å and none at 6.17 Å", "energy_meV_per_magnetic_atom": -7.6}, {"order": "spins opposed in 2/3 of the U–U pairs at 4.34 Å, 2/3 at 6.15 Å and 1/3 at 6.17 Å", "energy_meV_per_magnetic_atom": -5.1}, {"order": "spins opposed in 2/3 of the U–U pairs at 4.34 Å, 2/3 at 6.15 Å and 2/3 at 6.17 Å", "energy_meV_per_magnetic_atom": -5.0}, {"order": "parallel spins", "energy_meV_per_magnetic_atom": 0}]}, "ground_state": {"method": "r²SCAN", "program": "dft", "energy_above_hull_meV_per_atom": 0}, "notes_on_the_results": {"notes": ["By their coarse meshes of k-points, the list's energies can be several meV off.", "Spins are opposed in all of the U–U pairs at 4.34 Å and in none at 6.15 Å. The spins form alternating (001) layers, 2.5 to 5.0 Å apart. The pairs that O bridges at over 140° are U–O–U at 4.34 Å (180°), all opposed.", "This is the lowest state found from nine collinear starts. The list's distances and energies, per U, are from rougher runs with fewer k-points, on the structure relaxed from parallel spins. With the full k-points, and relaxed only where that promised a gain, this state lies 7.7 meV per U below parallel spins. Relaxing this order promised next to no gain, so its structure is the one to which the parallel start relaxed. The list leaves out further states, from −2.6 up."]}}